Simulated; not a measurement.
{"formula": "Zr6Ru5Pd", "space_group": "Immm", "property": "orbital make-up of the electronic states", "method": {"name": "r²SCAN, with Löwdin's projections of the states", "program": "our DFT code", "known_error": "In our tests on 61 crystals, our DFT code and VASP agreed within 0.05 eV on a centre and 1 point on a share nine times in ten, but another choice of orbitals often changes a share by 10 to 60% of itself, and typically moves a centre by 0.1 eV, or by 0.3 for an early metal's d and 0.7 for a metal's p."}, "notes": ["Our DFT code projects the states on free atoms' orbitals, made orthogonal by Löwdin's method, and our own script averages over energy, so counts and shares are approximate.", "A shell's centre is the mean energy of the middle 80% of its filled states, over all its element's atoms, and its marks are the means around their 10% and 90% points. Its count includes its share of the bonds, so a formally empty shell has one too.", "Energies are from the Fermi level, and states are counted down to −12 eV, or −17 for Zr 4d. A shell may have gaps between its marks, so its centre is a mean and needn't be a level. Weight in a distant band can pull a mark far out, and the centre too.", "Densities of states are of both spins, and are converged to about 5%, except beside narrow peaks and in dips. Those at the Fermi level are averaged over about 0.1 eV, so beside a steep edge they take in its tail.", "The rest of the states lies in shells that aren't named, such as most elements' outer s, or in no orbital, as between the atoms. Most metals' empty p shells aren't projected on, so their neighbours' counts and shares take in part of that weight."], "structure": {"cell": {"a": 4.633, "b": 6.529, "c": 13.889}, "sites": [["Zr", "4g", 0, 0.2454, 0], ["Zr", "8l", 0, 0.2517, 0.3315], ["Ru", "2b", 0, 0.5, 0.5], ["Ru", "4i", 0, 0, 0.1663], ["Ru", "4j", 0.5, 0, 0.333], ["Pd", "2c", 0.5, 0.5, 0]], "relaxed_in": "r²SCAN", "starting_structure": "a calculated one from the Alexandria database"}, "values": {"filled_shells": {"Zr 4d": {"electrons_per_atom": 2.9, "centre_eV": -2.93, "lower_mark_eV": -4.6, "upper_mark_eV": -0.8}, "Ru 4d": {"electrons_per_atom": 7.4, "centre_eV": -2.79, "lower_mark_eV": -4.2, "upper_mark_eV": -1.5}, "Pd 4d": {"electrons_per_atom": 9.2, "centre_eV": -4.1, "lower_mark_eV": -4.9, "upper_mark_eV": -2.2}}, "states_at_the_fermi_level_per_eV_per_atom": 0.66, "mean_states_per_eV_per_atom_in_ranges_from_the_fermi_level": {"−1.5 to 0 eV": 0.44, "−0.3 to 0 eV": 0.54, "0 to 0.3 eV": 0.56, "0 to 1.5 eV": 1.03}, "shares_at_the_fermi_level_percent": {"Zr 4d": 48, "Ru 4d": 28, "Pd 4d": 10, "the rest": 14}, "states_at_the_fermi_level_per_eV_per_atom_of_its_element": {"Zr 4d": 0.64, "Ru 4d": 0.45, "Pd 4d": 0.78}}, "ground_state": {"method": "r²SCAN", "program": "our DFT code", "energy_above_hull_meV_per_atom": 39, "magnetic_order": "none"}, "notes_on_the_results": {"notes": ["Within 1.5 eV of the Fermi level the density of states, per eV and atom and averaged over about 0.1 eV, is highest (1.48) at +1.40 eV. Within 1.5 eV of the Fermi level it is lowest (0.28) at −0.65 eV."]}, "run_times": {"this_property": ["Our DFT code, r²SCAN single point with density of states (12 atoms, 8×8×8 k-mesh, 15×15×15 k-mesh for the density of states): 52 s on 16 vCPUs (AMD EPYC)."]}}